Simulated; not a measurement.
{"formula": "AcMnO2S", "space_group": "Cmcm", "property": "magnetic ground state among collinear orders", "method": {"name": "r²SCAN", "program": "dft", "known_error": "On insulators without a U in our tests, it told rightly whether a magnet has a net moment or is an antiferromagnet in 124 of 135, missed measured ordered moments by 0.4 μB on average, and gave an order to 9 of 22 that really have none."}, "notes": ["The moments are spins alone, and a site's is that within a sphere whose radius is about 0.4 of its atom's shortest bond.", "The values with spin–orbit coupling rest on a further run, with no atom moved and the spins started along c. All the others leave it out."], "caution": "Some of these results are doubtful; see the notes after them.", "structure": {"cell": {"a": 5.739, "b": 11.878, "c": 5.395}, "sites": [["Mn", "4c", 0, 0.003, 0.25], ["Ac", "4c", 0, 0.6388, 0.25], ["O", "8e", 0.2304, 0, 0], ["S", "4c", 0, 0.2317, 0.25]], "relaxed_in": "r²SCAN", "starting_structure": "a calculated one from the Alexandria database"}, "values": {"magnetic_order": "antiferromagnetic", "kind_of_order_is_decided_in_this_method": true, "net_moment_μB_per_formula_unit": 0.0, "site_moments_μB": {"Mn": [3.08, -3.08], "S": [0.08, -0.08]}, "with_spin_orbit": {"sizes_of_spin_moments_μB": {"Mn": 3.08}}, "without_it_on_the_same_k_points": {"sizes_of_spin_moments_μB": {"Mn": 3.08}}, "list_of_orders": [{"order": "the ground state's order (spins opposed in all of the Mn–Mn pairs at 2.72 Å, all at 5.73 Å and half at 6.58 Å)", "energy_meV_per_magnetic_atom": -85}, {"order": "spins opposed in all of the Mn–Mn pairs at 2.72 Å, none at 5.73 Å and all at 6.58 Å", "energy_meV_per_magnetic_atom": -85}, {"order": "spins opposed in all of the Mn–Mn pairs at 2.72 Å, none at 5.73 Å and none at 6.58 Å", "energy_meV_per_magnetic_atom": -84}, {"order": "spins opposed in half of the Mn–Mn pairs at 2.72 Å, none at 5.73 Å and all at 6.58 Å", "energy_meV_per_magnetic_atom": -48}, {"order": "parallel spins", "energy_meV_per_magnetic_atom": 0}]}, "ground_state": {"method": "r²SCAN", "program": "dft", "energy_above_hull_meV_per_atom": 11}, "notes_on_the_results": {"notes": ["By their coarse meshes of k-points, the list's energies can be several meV off.", "Spins are opposed in all of the Mn–Mn pairs at 2.70 Å. The spins form alternating (112) layers, 2.4 Å apart.", "This is the lowest state found from nine collinear starts. The list's distances and energies, per Mn, are from rougher runs with fewer k-points, on the structure relaxed from parallel spins. With the two compared states relaxed and with the full k-points, this state lies 88 meV per Mn below parallel spins. The list leaves out further states, from −48 up.", "Without a U, the gap in r²SCAN of a compound with moments on an open d shell can be several times too narrow."]}}